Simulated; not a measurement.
{"material": "amorphous B₅₀Si₅₀ oxynitride with 30% N", "nominal_atomic_percent": {"B": 19.83, "N": 18.1, "O": 42.24, "Si": 19.83}, "how_its_cells_were_made": "The learned potential PET-MAD-S 1.6 cooled 6 melts of about 100 atoms (starting temperature 4100 to 4500 K) at 110 to 120 K/ps, with its pressure corrected to DFT's, to 45% of their starting temperature, and then to 300 K in a few ps. VASP, in r²SCAN+rVV10 without spin, then relaxed each glass's atoms and volume at 0 K. Springs kept the hot anions from pairing. So fast a quench leaves more disorder than a real glass has, and the composition may really crystallise or unmix.", "caution": "Some of these results are doubtful; see the notes after them.", "cell": "Number 6 of 6. One cell's values scatter about the glass's.", "atoms_in_the_cell": {"B": 20, "N": 18, "O": 43, "Si": 20}, "structure": {"method": "A learned potential's quench, last relaxed in r²SCAN+rVV10 by our DFT code.", "cubic_cell_side_angstrom": 11.168, "positions_angstrom": {"B": [[4.35, 10.78, 2.04], [0.54, 1.19, 4.99], [9.86, 5.82, 4.86], [2.77, 0.5, 0.2], [7.83, 1.19, 10.54], [10.88, 4.47, 6.42], [4.38, 9.61, 4.46], [3.25, 6.14, 1.13], [1.41, 5.72, 6.78], [2.47, 3.02, 10.93], [1.02, 6.96, 1.98], [0.71, 9.33, 3.0], [5.11, 6.3, 6.54], [1.26, 4.57, 1.29], [2.46, 0.86, 6.7], [6.88, 4.62, 7.28], [8.34, 5.54, 3.09], [10.65, 3.09, 1.98], [9.26, 8.12, 5.79], [2.13, 10.57, 4.76]], "N": [[10.02, 3.31, 0.71], [1.67, 0.46, 5.54], [0.62, 3.9, 2.4], [9.64, 3.83, 6.63], [10.47, 9.27, 3.1], [7.01, 9.04, 7.41], [1.85, 5.95, 1.46], [11.04, 5.0, 5.0], [0.75, 4.76, 7.36], [4.26, 9.62, 2.97], [1.33, 3.9, 11.17], [8.83, 9.49, 5.36], [6.72, 0.46, 6.39], [7.57, 2.22, 1.86], [8.58, 5.21, 4.53], [7.71, 4.55, 8.43], [6.93, 3.52, 6.31], [9.96, 7.28, 4.85]], "O": [[7.98, 2.54, 10.56], [6.19, 5.79, 7.15], [9.02, 8.97, 9.31], [2.12, 6.59, 6.12], [3.29, 7.24, 3.86], [8.45, 6.92, 2.7], [3.39, 10.79, 1.06], [10.19, 3.86, 9.3], [8.54, 0.09, 3.27], [6.66, 0.64, 11.06], [2.63, 1.83, 0.47], [2.4, 4.69, 4.24], [4.67, 10.2, 7.63], [4.47, 5.62, 5.55], [7.93, 4.96, 11.1], [10.13, 2.17, 2.81], [10.92, 6.78, 2.31], [9.06, 10.83, 7.55], [5.4, 2.92, 0.63], [3.5, 3.42, 10.11], [5.46, 9.27, 5.2], [4.03, 5.08, 0.87], [1.5, 10.27, 3.55], [8.83, 0.33, 10.13], [11.11, 10.58, 9.09], [9.05, 7.57, 7.05], [0.76, 2.52, 4.75], [2.2, 11.1, 10.27], [3.79, 7.41, 1.28], [5.68, 1.78, 8.14], [10.59, 0.45, 4.74], [1.55, 8.31, 2.3], [8.41, 2.03, 8.02], [0.39, 1.82, 9.92], [7.42, 6.99, 9.33], [8.26, 4.53, 2.25], [3.23, 9.86, 5.16], [5.28, 0.61, 2.14], [5.61, 5.05, 9.98], [3.79, 1.12, 6.5], [1.86, 0.97, 7.91], [4.66, 7.54, 6.97], [8.35, 2.35, 4.56]], "Si": [[9.62, 10.44, 4.16], [1.08, 0.54, 9.26], [7.86, 10.32, 6.59], [8.3, 3.56, 0.79], [8.39, 3.73, 5.38], [9.06, 3.53, 8.23], [7.03, 2.0, 7.18], [6.18, 1.58, 1.15], [7.19, 5.43, 9.77], [11.03, 3.24, 10.54], [8.1, 8.06, 8.32], [9.83, 7.64, 3.18], [5.42, 8.96, 6.86], [9.49, 10.5, 9.07], [3.07, 6.01, 4.88], [0.89, 4.01, 4.09], [5.13, 0.53, 7.2], [4.72, 4.1, 10.93], [8.58, 1.71, 3.09], [3.35, 8.24, 2.58]]}}, "density": {"method": "The volume that VASP's r²SCAN+rVV10 gave after the learned potential's quench.", "known_error": "It was 4% from the measured density (root mean square) in 45 oxide glasses and dense films.", "caution": "Some of these results are doubtful; see the notes after them.", "g_per_cm3": 2.05, "notes_on_the_results": {"caution": ["In this cell, 9.4% of the volume lies over 2.2 Å from any atom, where another cell of this glass has 3%. Such holes can put the density, the conductivity and the dielectric constants far under a dense film's."]}}, "thermal_conductivity": {"method": "Calculated by the harmonic theory of Allen and Feldman, in r²SCAN+rVV10 without spin, by our plane-wave PAW DFT code. That relaxed the cell's atoms again at its volume, to 0.003 eV/Å, and found its force constants by perturbation theory, at 500 eV and Γ. They were interpolated to 4×4×4 wavevectors, with the long-ranged forces of the Born charges. A mode's diffusivity sums its couplings to the others by the heat flux, and we gave that sum's delta function a Gaussian's standard deviation of 1.9 meV, which is four spacings of the lower half of the modes. The modes have Bose–Einstein statistics, and the structure is frozen at every temperature. Anharmonicity, the long free paths of sound waves, any electrons' heat and a film's interfaces are left out.", "known_error": "It usually reads low, and it failed its check on films. For about 55 bulk oxide glasses at room temperature, it gave a median 0.8 of the measured value, and 0.65 to 1.1 for eight in ten. About a quarter of those were measured as diffusivities, which we multiplied by our own heat capacities. For 19 oxide and nitride films the median was 0.8 too, but that range was 0.5 to 1.6, and it predicted the changes between one laboratory's films no better than assuming none. In–Zn and In–Ga–Zn oxides read 0.45 to 0.75, and no oxide of Hf or Zr could be checked. Other temperatures are nearly unchecked, and the cold values can be much lower still, as Si₃N₄'s was at 100 K.", "at_300_k_w_per_m_k": 0.811, "along_x_y_and_z_at_300_k_w_per_m_k": [0.822, 0.934, 0.679], "by_temperature_w_per_m_k": {"100 K": 0.353, "150 K": 0.515, "200 K": 0.639, "250 K": 0.736, "300 K": 0.811, "400 K": 0.922, "500 K": 0.995, "600 K": 1.04}}, "dielectric_response": {"method": "Perturbation theory in r²SCAN+rVV10 by our DFT code, on a shifted 2×2×2 mesh, with the ions' part from the harmonic modes at Γ. One soft mode can dominate that part in a cell.", "known_error": "These weren't themselves checked against measurements. In 356 oxide cells both constants were a median 2% above those of a method in VASP, whose static constant erred by about 25% against measured oxides. That one was 1.6 to 1.8 times too high for five of nine films with much La or Zr, and only 0.4 to 0.6 of the four highest measured constants, those of Nb₂O₅, SrTa₂O₆, LaLuO₃ and a bismuth borate.", "electronic_dielectric_constant": 2.39, "static_dielectric_constant": 4.1, "mean_born_charges_e": {"B": 2.08, "N": -1.91, "O": -1.67, "Si": 3.22}}, "notes_on_the_results": {"caution": ["In this cell, as last relaxed in r²SCAN+rVV10 by our DFT code, boron has only two neighbours within 2 Å at 1 of 20 sites. The learned potential's fast quench often leaves such atoms, which a real glass needn't have. In r²SCAN+rVV10, cells with them typically have a harmonic mode at 1,800 to 2,100 cm⁻¹, which cells without them lack."]}, "run_times": ["r²SCAN+rVV10 relaxation, perturbation theory with a field and Allen–Feldman sums in our DFT code (101 atoms): 387 s on 16 vCPUs (AMD EPYC)."]}